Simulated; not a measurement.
{"formula": "FeIr3", "space_group": "C2/m", "property": "relaxed structure and formation energy", "method": {"name": "r²SCAN", "program": "dft", "known_error": "On magnetic metals in our tests, it missed measured formation enthalpies by 0.08 eV per atom and volumes by 2% on average. Its competing phases and elements may have used any of our builds. Put on one zero, their energies agreed within 0.13 meV per atom in nine of ten, but about one magnetic run in fifty ended in another state."}, "notes": ["A learned potential took the relaxation's first steps, and DFT finished it. No distortion of lower symmetry was looked for, except any that an order of spins or orbitals brings, so the crystal may be unstable against one.", "The values with spin–orbit coupling rest on a further run, with no atom moved and the spins started along c. All the others leave it out.", "The hull is built from a list of measured and predicted phases of these elements, in the same method. Most of those were relaxed by a learned potential and then loosely by DFT, which in a few left the potential's cell as it was.", "In our tests the cohesive energies of 22 transition metals missed by 0.4 eV per atom on average, and a compound carries its elements' errors in proportion.", "The states at the Fermi level are averaged over about 0.1 eV.", "A label such as Ir1 counts that element's sites, in the structure's order.", "The formation energy is relative to ferromagnetic bcc Fe and fcc Ir.", "r²SCAN puts the magnetic metals Cr, Fe and Co too low in energy beside many of their compounds, so one that has been made can seem unstable, most of all where that element is among its competing phases. In our tests, the formation energies of CoSb, Co₂P, Zr₂Co, HfCo₂, FeGe, FeSi and Cr₃Si lay about 0.1 to 0.2 eV per atom above measured ones, but those of Pt's alloys with Cr or Fe (CrPt₃, FePt, FePt₃ and Fe₃Pt) lay about as far below.", "r²SCAN can give a metal moments that are too large, or that the real one lacks, and can choose the wrong order."], "structure": {"cell": {"a": 8.915, "b": 2.712, "c": 4.642, "beta": 100.72}, "sites": [["Fe", "2a", 0, 0, 0], ["Ir", "2d", 0, 0.5, 0.5], ["Ir", "4i", 0.251, 0, 0.7518]], "relaxed_in": "r²SCAN", "before_relaxation": {"source": "a calculated one from the Alexandria database", "space_group": "C2/m", "cell": {"a": 8.932, "b": 2.727, "c": 4.672, "beta": 100.61}, "sites": [["Fe", "2a", 0, 0, 0], ["Ir", "2d", 0, 0.5, 0.5], ["Ir", "4i", 0.2519, 0, 0.7537]]}}, "values": {"formation_energy_eV_per_atom": -0.097, "energy_above_hull_meV_per_atom": 17, "cohesive_energy_eV_per_atom": 6.61, "band_gap_eV": 0.0, "states_at_fermi_level_per_eV_per_atom": 0.65, "unenhanced_sommerfeld_coefficient_mJ_per_K2_per_mol_of_atoms": 1.53, "density_g_per_cm3": 19.05, "volume_Å3_per_atom": 13.78, "magnetic_order": "antiferromagnetic", "kind_of_order_is_decided_in_this_method": true, "net_moment_μB_per_formula_unit": 0.0, "formation_energy_with_spin_orbit_eV_per_atom": -0.098, "band_gap_with_spin_orbit_eV": 0.0, "states_at_fermi_level_with_spin_orbit_per_eV_per_atom": 0.67, "dimensions_of_bonding": 3, "is_polar": false, "nearest_neighbours_Å": {"Fe–Ir": 2.67}, "neighbours": {"Fe": "10 Ir (4 at 2.67, 4 at 2.69 and 2 at 2.70 Å) and 2 Fe at 2.71 Å [cuboctahedron]", "Ir1": "4 Fe at 2.69 Å and 8 Ir (6 at 2.69 and 2 at 2.71 Å) [cuboctahedron]", "Ir2": "3 Fe (2 at 2.67 and 1 at 2.70 Å) and 9 Ir at 2.68 to 2.71 Å [cuboctahedron]"}, "lowest_mixture_of_other_formulas": [{"formula": "FeIr7", "space_group": "Fm-3m", "share_of_atoms": 0.667, "formation_energy_eV_per_atom": -0.071, "structure_is_from": "Alexandria"}, {"formula": "FeIr", "space_group": "Pm-3m", "share_of_atoms": 0.333, "formation_energy_eV_per_atom": -0.2, "structure_is_by_analogy": true}], "energy_above_that_mixture_meV_per_atom": 17}, "measured": ["Measured on Ir3Fe (chengdeite, Pm-3m): density 19.3 g/cm³ (X-ray density)."], "notes_on_the_results": {"notes": ["Another structure of this formula, one from the Materials Project in space group I4/mmm, lies 2 meV per atom below the crystal, which counts as a tie, and has nearly the same volume.", "Another structure of this formula, one from the Materials Project in space group Pm-3m, lies 14 meV per atom above the crystal."]}, "run_times": {"relaxation_and_ground_state": ["The learned potential PET-OMat, first guess at the structure, which DFT may not use (4 atoms): 12 s on 4 vCPUs (AMD EPYC).", "r²SCAN single point, 7 runs: from 7 s (4 atoms, 160 k-points, spin-polarised) to 19 s (8 atoms, 324 k-points, spin-polarised, light settings) on 4 vCPUs (Intel Xeon), summing to 94 s.", "r²SCAN single point, 9 runs (spin-polarised): from 9 s (8 atoms, 320 k-points, light settings) to 54 s (16 atoms, 1,080 k-points) on 16 vCPUs, summing to 3.4 min.", "r²SCAN relaxation, 6 runs (spin-polarised): from 8 s (4 atoms, 756 k-points, 5 steps) to 2.1 min (16 atoms, 1,080 k-points, 4 steps) on 16 vCPUs, summing to 4.3 min.", "r²SCAN single point with band energies (16 atoms, 1,080 k-points, bands at 248 k-points, spin-polarised): 81 s on 16 vCPUs (AMD EPYC).", "r²SCAN single point with density of states (16 atoms, 90 k-points, 720-point k-mesh for the density of states, spin-polarised): 33 s on 16 vCPUs (AMD EPYC).", "r²SCAN+SOC single point with density of states (16 atoms, 90 k-points, 720-point k-mesh for the density of states): 2.3 min on 16 vCPUs (AMD EPYC).", "Together these used 3.3 vCPU-hours."]}}